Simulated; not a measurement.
{"formula": "BaFe12O19", "space_group": "P6_3/mmc", "property": "the gap in a hybrid made for molecules, with unscreened exchange at long range", "method": {"name": "a long-range corrected hybrid, starting from the crystal as relaxed in r²SCAN+U (U = 2.5 eV on Fe)", "program": "dft", "settings": {"hybrid": "LC-wPBE"}, "run_in": "LC-ωPBE", "as_run": ["The DFT code calculated the crystal as relaxed in r²SCAN+U, with no atom moved and in its magnetic order, in LC-ωPBE, which has no exact exchange at short range and 100% at long range, on PBE."], "in_general": "CAM-B3LYP (Yanai et al., 2004) and LC-ωPBE (Vydrov and Scuseria, 2006) lack a crystal's screening. Spin–orbit coupling and zero-point motion are left out. Allowing for those, in our tests CAM-B3LYP's gaps were 1 to 3 eV too wide in semiconductors and main-group oxides, and LC-ωPBE's 4 to 5, reaching 5 and 7 with partly filled d shells. CAM-B3LYP was within about 1 eV in alkali halides and alkaline-earth fluorides. The DFT code gives the levels and the moments. Our own scripts find the band edges, taking levels between the k-mesh's points from a like hybrid of shorter range."}, "notes": ["The DFT code calculated the crystal as relaxed in r²SCAN+U, with no atom moved and in its magnetic order, in LC-ωPBE, which has no exact exchange at short range and 100% at long range, on PBE."], "values": {"band_gap_by_LC-ωPBE_in_eV": 7.95}, "structure": {"cell": {"a": 5.912, "c": 23.184}, "sites": [["Ba", "2c", "1/3", "2/3", 0.25], ["Fe", "2a", 0, 0, 0], ["Fe", "2b", 0, 0, 0.25], ["Fe", "4f", "1/3", "2/3", 0.5273], ["Fe", "4f", "1/3", "2/3", 0.6904], ["Fe", "12k", 0.1686, 0.3372, 0.1083], ["O", "4e", 0, 0, 0.1514], ["O", "4f", "1/3", "2/3", 0.0548], ["O", "6h", 0.818, 0.636, 0.25], ["O", "12k", 0.1566, 0.3132, 0.5521], ["O", "12k", 0.4977, -0.0046, 0.1494]], "relaxed_in": "r²SCAN+U (U = 2.5 eV on Fe)", "starting_structure": "a measured one from the Crystallography Open Database"}, "notes_on_the_results": {"notes": ["Band gap (LC-ωPBE): 7.95 eV, from the top of the valence bands at Γ in the majority spin to the bottom of the conduction bands at Γ in the other. The least direct gap within one spin is 8.36 eV, at Γ. r²SCAN+U's own gap is 1.80 eV, and its least direct gap within one spin is 2.19 eV.", "Moments in LC-ωPBE: Fe1 4.02 (3.96 before), Fe2 3.78 (3.73 before), Fe3 3.81 (3.75 before), Fe4 3.98 (3.90 before), Fe5 3.95 (3.90 before), O1 0.37 (0.38 before), O5 0.18 (0.18 before) μB, with a net moment of 20.00 μB per formula unit."]}, "run_times": {"this_calculation": ["LC-ωPBE single point (64 atoms, 9 k-points, spin-polarised): 5.2 min on 32 vCPUs (AMD EPYC)."]}}